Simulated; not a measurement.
{"formula": "Bi2SbTe", "space_group": "R-3m", "property": "phonon-limited electrical resistivity", "method": {"name": "Harmonic phonons and their coupling to the electrons by linear response in PBEsol, with spin–orbit coupling, and then the Boltzmann equation, whose result our own script scales to the converged plasma energy", "program": "dft", "known_error": "In our tests on 16 heavy metals it gave 0.6 to 1.3 times the measured resistivities, and typically 0.85 times."}, "notes": ["The mesh of phonons stands for a supercell 13 Å wide. The electrons' smearing of 0.4 eV, with which the phonons were calculated, can hide a weak charge-density wave. For the sums over the Fermi surface, the phonons and their coupling were interpolated onto a much denser mesh.", "The resistivity that is given without an axis is the inverse of the conductivity's mean over directions, the mean free path is a mean too, and the plasma energy a root mean square.", "In our tests on 19 superconductors, which were without spin–orbit coupling, λ in PBEsol missed the value inferred from experiment by a factor of 1.4 on average.", "It's in PBEsol since we don't run r²SCAN's linear response with spin–orbit coupling."], "caution": "Some of these results are doubtful; see the notes after them.", "structure": {"cell": {"a": 4.467, "c": 22.453}, "sites": [["Bi", "6c", 0, 0, 0.2535], ["Sb", "3a", 0, 0, 0], ["Te", "3b", 0, 0, 0.5]], "relaxed_in": "r²SCAN+rVV10", "starting_structure": "a calculated one from the Alexandria database"}, "values": {"resistivity_300K_microohm_cm": 21, "resistivity_by_axis_300K_microohm_cm": {"a": 22, "c": 20}, "resistivity_rise_300K_percent_per_K": 0.34, "resistivity_77K_microohm_cm": 4.8, "resistivity_of_8nm_wire_along_best_of_three_axes_300K_microohm_cm": 37, "current_weighted_mean_free_path_300K_nm": 5.7, "drude_lifetime_300K_fs": 4.8, "electronic_thermal_conductivity_by_wiedemann_franz_300K_W_per_m_K": 34, "plasma_energy_eV": 6.9, "plasma_energy_by_axis_eV": {"a": 6.8, "c": 7.1}, "root_mean_square_fermi_speed_1e6_m_per_s": 1.1, "states_of_both_spins_at_fermi_level_per_eV_per_atom": 0.49, "electron_phonon_coupling_lambda": 0.74, "transport_electron_phonon_coupling": 0.86, "phonon_energy_below_which_half_of_the_transport_coupling_lies_meV": 8.9, "phonon_energy_below_which_half_of_the_resistivity_at_77K_lies_meV": 8.6}, "ground_state": {"method": "r²SCAN+rVV10", "program": "dft", "energy_above_hull_meV_per_atom": 84, "magnetic_order": "none"}, "notes_on_the_results": {"notes": ["The values aren't for the structure given, but for the one to which it relaxes again in PBEsol without dispersion forces or spin–orbit coupling, where its volume is 1.4% smaller.", "In μΩ cm, the resistivity is 1207 times the transport coupling, λ_tr, over the square of the plasma energy in eV, times 0.99 for how fully 300 K excites the phonons, and times 1.00 for the rest: the current favours the states that scatter least, and the bands change within kT of the Fermi level. The rise with temperature and the value at 77 K are by Ziman's formula, which at 77 K lay 10 to 80% above the full Boltzmann equation in our tests.", "The wire is a square one along c, the best of three directions at right angles, whose walls scatter every electron diffusely. Wires in other directions may differ: in our two tests on cubic metals, they gave up to 7% more in NiAl, and about twice as much in ReO₃.", "The mean free path isn't scaled to the converged plasma energy, and its convergence with the mesh for the Fermi surface wasn't checked. With an eighth of the points on the mesh for the Fermi surface, the resistivity comes out within 1%, and the wire's differs by 1%. The full mesh's density of states is within 3% of the converged one. The phonons' own mesh wasn't refined. At q = (0, 0, 1.5) and q = (0.5, 0, 0.5) in the reciprocal axes of the cell that is given, where a distortion would double the primitive cell, the phonons are merely interpolated, so an instability there could be missed."]}, "run_times": {"this_property": ["PBEsol single point (4 atoms, 75 k-points): 6 s on 4 vCPUs (Intel Xeon).", "PBEsol relaxation (4 atoms, 338 k-points, 3 steps): 13 s on 4 vCPUs (Intel Xeon).", "PBEsol relaxation (4 atoms, 1,728 k-points, 5 steps): 23 s on 16 vCPUs (Intel Xeon).", "PBEsol+SOC DFPT electron–phonon coupling with its ground state, Boltzmann resistivity and Eliashberg equations (4 atoms, 432 k-points, 16-point q-mesh, 8,192-point fine k- and q-mesh): 14 min on 60 vCPUs (Intel Xeon).", "Together these used 14 vCPU-hours."]}}